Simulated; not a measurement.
{"formula": "Ba2EuReO6", "space_group": "I4/m", "property": "electric field gradients and quadrupole couplings", "method": {"name": "r²SCAN", "program": "dft", "known_error": "In our tests on 74 crystals, none a known magnet or with a U, 83 quadrupole couplings lay typically 10% from the measured ones, but small ones can be far off, and in four salts with nearly degenerate d orbitals Fe's Mössbauer splittings were mostly 1.6 to 3 times too large."}, "notes": ["The gradients are for atoms at rest. Vzz is the tensor's principal value of largest size. A coupling is the size of eQVzz/h, for the isotope's tabulated quadrupole moment Q (Stone, IAEA, INDC(NDS)-0833, 2021). A site's number counts its element's sites in the structure's order. The gradients are calculated with harder PAW data than usual, which can change the gradients at elements other than Re by about a tenth.", "Spin–orbit coupling is left out, which can move the gradients at and beside Eu and Re. In our tests it moved some heavy elements' by next to nothing, and Bi's in Bi₂Se₃ by over half.", "The gradients are those of the magnetic state, whose order, uneven filling of the orbitals or slight distortion can give a site a gradient or an asymmetry that the structure's symmetry forbids. Where it makes a site's atoms differ, the largest is given. An NQR line leaves out the hyperfine field of that order, which would split it.", "The remaining notes are on the crystal's structure and ground state.", "r²SCAN can make the volume of a compound of divalent Eu 5% too small. It also binds trivalent Eu too weakly, by about 0.6 eV for each Eu atom beyond its usual error, in our test against measurement.", "The magnetic orders were compared without spin–orbit coupling, which is strong on Re, and can change which is lowest.", "r²SCAN can give a metal moments that are too large, or that the real one lacks, and can choose the wrong order."], "caution": "Some of these results are doubtful; see the notes after them.", "values": {"sites": {"Ba": {"Vzz_1e21_V_per_m2": -4.58, "asymmetry": 0.01, "isotope": "137Ba", "quadrupole_coupling_size_MHz": 26.2, "highest_NQR_line_MHz": 13.1}, "Eu": {"Vzz_1e21_V_per_m2": null}, "Re": {"Vzz_1e21_V_per_m2": -1.24, "asymmetry": 0.09, "Vzz_axis": "along c (towards a neighbouring O)", "isotope": "187Re", "quadrupole_coupling_size_MHz": 58.0, "highest_NQR_line_MHz": 17.4}, "O1": {"Vzz_1e21_V_per_m2": 1.21, "asymmetry": 0.01, "isotope": "17O", "quadrupole_coupling_size_MHz": 0.746, "highest_NQR_line_MHz": 0.224}, "O2": {"Vzz_1e21_V_per_m2": 1.74, "asymmetry": 0.01, "isotope": "17O", "quadrupole_coupling_size_MHz": 1.08, "highest_NQR_line_MHz": 0.324}}}, "structure": {"cell": {"a": 5.99, "c": 8.535}, "sites": [["Ba", "4d", 0, 0.5, 0.25], ["Eu", "2a", 0, 0, 0], ["Re", "2b", 0, 0, 0.5], ["O", "4e", 0, 0, 0.2726], ["O", "8h", 0.2407, 0.3058, 0]], "relaxed_in": "r²SCAN", "starting_structure": "a calculated one from the Open Quantum Materials Database"}, "ground_state": {"method": "r²SCAN", "program": "dft", "energy_above_hull_meV_per_atom": 0, "magnetic_order": "ferromagnetic"}, "notes_on_the_results": {"notes": ["In 10²¹ V/m², Vzz comes out as −0.14 (asymmetry 0.93) at Eu. That isn't given as a value, since the f shell isn't half full, and this calculation can't be relied on for which of its orbitals are filled.", "By Löwdin's projections, Re's d orbitals hold 4.70 electrons, and dxy + dx²−y² − (dxz + dyz)/2 − dz² is −0.01, with z along the axis of Vzz. These counts move charge from anions to cations, so they compare only between sites with like neighbours, and to about 0.03 electron. A positive imbalance makes Vzz more positive, but uneven p orbitals, which aren't counted, often outweigh it.", "At Ba, O1 and O2, a coarser mesh of k-points may change the gradient by up to a quarter, or by 0.04 × 10²¹ V/m² where it is small.", "Where the asymmetry is near 1, Vzz's sign and axis say little.", "The remaining notes are on the crystal's structure and ground state.", "The crystal's relaxation began in space group P-1 with 10 atoms in the primitive cell, and ended within 0.03 Å of the higher symmetry of space group I4/m.", "Its Eu has a moment of about 6 μB, which marks it as trivalent, or nearly so. The real trivalent ion has no moment in its ground state, since its orbital moment, which is left out here, cancels its spin. r²SCAN also puts its one empty majority-spin 4f level at or just above the Fermi level, which closes any real gap or makes it far too narrow.", "r²SCAN puts europium's filled 4f states too high, which often closes a gap, and then makes its magnetic order unreliable. In that functional the crystal's electrons nearly fill whole bands, so the real one may well be a semiconductor."]}, "run_times": {"this_property": ["r²SCAN single point with electric field gradients (10 atoms, 14×14×14 k-mesh, spin-polarised, 800 eV cutoff): 22 min on 32 vCPUs (Intel Xeon).", "r²SCAN single point with electric field gradients (10 atoms, 11×11×11 k-mesh, spin-polarised, 800 eV cutoff): 18 min on 16 vCPUs (Intel Xeon).", "r²SCAN single point (10 atoms, 576 k-points, spin-polarised): 3.9 min on 16 vCPUs (Intel Xeon).", "Together these used 18 vCPU-hours."]}}